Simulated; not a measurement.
{"series": "dissociative adsorption, as the site changes (reaction: Al(CH₃)₃(g) → Al(CH₃)₂* + CH₃*; crystal: InAs; face: (001)-β2(2×4); cover of the other sites: none)", "what_changes": "the site", "about": "These values are gathered from the members' own records, and the series may have further members that aren't given here. A pair of members is compared in the methods that have both. The methods disagree on it if two put it in opposite orders, each by more than any stated margin, and it's otherwise too close to tell if one is within that margin. Signs are counted likewise. A percentage is null where the mean size is within the margin. Agreement between methods doesn't show that they're right.", "quantities": [{"quantity": "the barrier from the lowest earlier minimum on the surface to the saddle, in eV", "methods_and_checks": ["Plane-wave PAW DFT on slabs in the DFT code, with no zero-point terms. A learned potential proposed the structures, r²SCAN+rVV10 converged them, and any other method is a single point on those. This sort of step missed our check against measurements. Against 3 measured activation energies of hydrides' and HCl's sticking on Si(001) and Ge(001), with zero-point terms added and the lowest of our mechanisms for each, r²SCAN+rVV10 was off by 0.33 eV on average (98% of their mean size), and too low in each. On the same structures the error was 0.26 eV (77%) in HSE06-D3(BJ), 0.21 eV (62%) in rev-vdW-DF2, 0.19 eV (57%) in RPBE. An apparent activation energy of sticking is only a rough measure of the saddle's energy from the gas. RPBE has no dispersion term, so can put a state that dispersion binds, as it does a large adsorbed molecule, far too high. The methods' agreement is therefore also counted without it."], "members": [{"member": "at a threefold atom at the trench's edge and the dimer atom that it bears (bare In and bare As)", "note": "In its lowest product a fragment is also bonded to a further atom of the surface, and other members may have missed such a form.", "r²SCAN+rVV10": 0.12, "HSE06-D3(BJ)": 0.08, "rev-vdW-DF2": 0.11, "RPBE": 0.07}, {"member": "at the two atoms of one dimer (bare As and bare As)", "note": "Its own record lists a doubt. ", "r²SCAN+rVV10": 1.43, "HSE06-D3(BJ)": 1.5, "rev-vdW-DF2": 1.2, "RPBE": 1.09}], "agreement": {"margin": 0.03, "all methods but RPBE": {"on_each_member's_sign": {"agree": 2, "disagree": 0}, "on_each_pair's_order": {"agree": 1, "disagree": 0}}, "all methods": {"on_each_member's_sign": {"agree": 2, "disagree": 0}, "on_each_pair's_order": {"agree": 1, "disagree": 0}}, "HSE06-D3(BJ) against r²SCAN+rVV10": {"on_each_member's_sign": {"agree": 2, "disagree": 0}, "on_each_pair's_order": {"agree": 1, "disagree": 0}, "mean_difference": 0.015, "mean_absolute_difference_as_percent_of_the_mean_size": 7.1, "mean_absolute_difference_in_changes_between_members_as_percent_of_their_mean_size": 8.4}, "rev-vdW-DF2 against r²SCAN+rVV10": {"on_each_member's_sign": {"agree": 2, "disagree": 0}, "on_each_pair's_order": {"agree": 1, "disagree": 0}, "mean_difference": -0.12, "mean_absolute_difference_as_percent_of_the_mean_size": 15.5, "mean_absolute_difference_in_changes_between_members_as_percent_of_their_mean_size": 16.8}, "RPBE against r²SCAN+rVV10": {"on_each_member's_sign": {"agree": 2, "disagree": 0}, "on_each_pair's_order": {"agree": 1, "disagree": 0}, "mean_difference": -0.195, "mean_absolute_difference_as_percent_of_the_mean_size": 25.2, "mean_absolute_difference_in_changes_between_members_as_percent_of_their_mean_size": 22.1}}}, {"quantity": "the largest rise on the whole way from the reactants to the products, any desorption included, in eV", "methods_and_checks": ["Plane-wave PAW DFT on slabs in the DFT code, with no zero-point terms. A learned potential proposed the structures, r²SCAN+rVV10 converged them, and any other method is a single point on those. This sort of step missed our check against measurements. Against 3 measured activation energies of hydrides' and HCl's sticking on Si(001) and Ge(001), with zero-point terms added and the lowest of our mechanisms for each, r²SCAN+rVV10 was off by 0.33 eV on average (98% of their mean size), and too low in each. On the same structures the error was 0.26 eV (77%) in HSE06-D3(BJ), 0.21 eV (62%) in rev-vdW-DF2, 0.19 eV (57%) in RPBE. An apparent activation energy of sticking is only a rough measure of the saddle's energy from the gas. RPBE has no dispersion term, so can put a state that dispersion binds, as it does a large adsorbed molecule, far too high. The methods' agreement is therefore also counted without it."], "members": [{"member": "at a threefold atom at the trench's edge and the dimer atom that it bears (bare In and bare As)", "note": "In its lowest product a fragment is also bonded to a further atom of the surface, and other members may have missed such a form.", "r²SCAN+rVV10": 0.12, "HSE06-D3(BJ)": 0.08, "rev-vdW-DF2": 0.11, "RPBE": 0.07}, {"member": "at the two atoms of one dimer (bare As and bare As)", "note": "Its own record lists a doubt. ", "r²SCAN+rVV10": 1.43, "HSE06-D3(BJ)": 1.5, "rev-vdW-DF2": 1.2, "RPBE": 1.14}], "agreement": {"margin": 0.03, "all methods but RPBE": {"on_each_member's_sign": {"agree": 2, "disagree": 0}, "on_each_pair's_order": {"agree": 1, "disagree": 0}}, "all methods": {"on_each_member's_sign": {"agree": 2, "disagree": 0}, "on_each_pair's_order": {"agree": 1, "disagree": 0}}, "HSE06-D3(BJ) against r²SCAN+rVV10": {"on_each_member's_sign": {"agree": 2, "disagree": 0}, "on_each_pair's_order": {"agree": 1, "disagree": 0}, "mean_difference": 0.015, "mean_absolute_difference_as_percent_of_the_mean_size": 7.1, "mean_absolute_difference_in_changes_between_members_as_percent_of_their_mean_size": 8.4}, "rev-vdW-DF2 against r²SCAN+rVV10": {"on_each_member's_sign": {"agree": 2, "disagree": 0}, "on_each_pair's_order": {"agree": 1, "disagree": 0}, "mean_difference": -0.12, "mean_absolute_difference_as_percent_of_the_mean_size": 15.5, "mean_absolute_difference_in_changes_between_members_as_percent_of_their_mean_size": 16.8}, "RPBE against r²SCAN+rVV10": {"on_each_member's_sign": {"agree": 2, "disagree": 0}, "on_each_pair's_order": {"agree": 1, "disagree": 0}, "mean_difference": -0.17, "mean_absolute_difference_as_percent_of_the_mean_size": 21.9, "mean_absolute_difference_in_changes_between_members_as_percent_of_their_mean_size": 18.3}}}, {"quantity": "the saddle's energy from the gas, in eV", "methods_and_checks": ["Plane-wave PAW DFT on slabs in the DFT code, with no zero-point terms. A learned potential proposed the structures, r²SCAN+rVV10 converged them, and any other method is a single point on those. This sort of step missed our check against measurements. Against 3 measured activation energies of hydrides' and HCl's sticking on Si(001) and Ge(001), with zero-point terms added and the lowest of our mechanisms for each, r²SCAN+rVV10 was off by 0.33 eV on average (98% of their mean size), and too low in each. On the same structures the error was 0.26 eV (77%) in HSE06-D3(BJ), 0.21 eV (62%) in rev-vdW-DF2, 0.19 eV (57%) in RPBE. An apparent activation energy of sticking is only a rough measure of the saddle's energy from the gas. RPBE has no dispersion term, so can put a state that dispersion binds, as it does a large adsorbed molecule, far too high. The methods' agreement is therefore also counted without it."], "members": [{"member": "at a threefold atom at the trench's edge and the dimer atom that it bears (bare In and bare As)", "note": "In its lowest product a fragment is also bonded to a further atom of the surface, and other members may have missed such a form.", "r²SCAN+rVV10": -0.89, "HSE06-D3(BJ)": -1.06, "rev-vdW-DF2": -0.6, "RPBE": 0.09}, {"member": "at the two atoms of one dimer (bare As and bare As)", "note": "Its own record lists a doubt. ", "r²SCAN+rVV10": 0.41, "HSE06-D3(BJ)": 0.34, "rev-vdW-DF2": 0.47, "RPBE": 1.14}], "agreement": {"margin": 0.03, "all methods but RPBE": {"on_each_member's_sign": {"agree": 2, "disagree": 0}, "on_each_pair's_order": {"agree": 1, "disagree": 0}}, "all methods": {"on_each_member's_sign": {"agree": 1, "disagree": 1}, "on_each_pair's_order": {"agree": 1, "disagree": 0}}, "HSE06-D3(BJ) against r²SCAN+rVV10": {"on_each_member's_sign": {"agree": 2, "disagree": 0}, "on_each_pair's_order": {"agree": 1, "disagree": 0}, "mean_difference": -0.12, "mean_absolute_difference_as_percent_of_the_mean_size": 18.5, "mean_absolute_difference_in_changes_between_members_as_percent_of_their_mean_size": 7.7}, "rev-vdW-DF2 against r²SCAN+rVV10": {"on_each_member's_sign": {"agree": 2, "disagree": 0}, "on_each_pair's_order": {"agree": 1, "disagree": 0}, "mean_difference": 0.175, "mean_absolute_difference_as_percent_of_the_mean_size": 26.9, "mean_absolute_difference_in_changes_between_members_as_percent_of_their_mean_size": 17.7}, "RPBE against r²SCAN+rVV10": {"on_each_member's_sign": {"agree": 1, "disagree": 1}, "on_each_pair's_order": {"agree": 1, "disagree": 0}, "mean_difference": 0.855, "mean_absolute_difference_as_percent_of_the_mean_size": 131.5, "mean_absolute_difference_in_changes_between_members_as_percent_of_their_mean_size": 19.2}}}, {"quantity": "the adsorption energy, in eV", "methods_and_checks": ["Plane-wave PAW DFT on slabs in the DFT code, with no zero-point terms. A learned potential proposed the structures, r²SCAN+rVV10 converged them, and any other method is a single point on those. This sort of step missed our check against measurements. Against 3 measured activation energies of hydrides' and HCl's sticking on Si(001) and Ge(001), with zero-point terms added and the lowest of our mechanisms for each, r²SCAN+rVV10 was off by 0.33 eV on average (98% of their mean size), and too low in each. On the same structures the error was 0.26 eV (77%) in HSE06-D3(BJ), 0.21 eV (62%) in rev-vdW-DF2, 0.19 eV (57%) in RPBE. An apparent activation energy of sticking is only a rough measure of the saddle's energy from the gas. RPBE has no dispersion term, so can put a state that dispersion binds, as it does a large adsorbed molecule, far too high. The methods' agreement is therefore also counted without it."], "members": [{"member": "at a threefold atom at the trench's edge and the dimer atom that it bears (bare In and bare As)", "note": "In its lowest product a fragment is also bonded to a further atom of the surface, and other members may have missed such a form.", "r²SCAN+rVV10": -1.01, "HSE06-D3(BJ)": -1.14, "rev-vdW-DF2": -0.72, "RPBE": 0.02}, {"member": "at the two atoms of one dimer (bare As and bare As)", "note": "Its own record lists a doubt. ", "r²SCAN+rVV10": -1.02, "HSE06-D3(BJ)": -1.16, "rev-vdW-DF2": -0.72, "RPBE": 0.04}], "agreement": {"margin": 0.03, "all methods but RPBE": {"on_each_member's_sign": {"agree": 2, "disagree": 0}, "on_each_pair's_order": {"agree": 0, "disagree": 0, "too_close_to_tell": 1}}, "all methods": {"on_each_member's_sign": {"agree": 0, "disagree": 1, "too_close_to_tell": 1}, "on_each_pair's_order": {"agree": 0, "disagree": 0, "too_close_to_tell": 1}}, "HSE06-D3(BJ) against r²SCAN+rVV10": {"on_each_member's_sign": {"agree": 2, "disagree": 0}, "on_each_pair's_order": {"agree": 0, "disagree": 0, "too_close_to_tell": 1}, "mean_difference": -0.135, "mean_absolute_difference_as_percent_of_the_mean_size": 13.3, "mean_absolute_difference_in_changes_between_members_as_percent_of_their_mean_size": null}, "rev-vdW-DF2 against r²SCAN+rVV10": {"on_each_member's_sign": {"agree": 2, "disagree": 0}, "on_each_pair's_order": {"agree": 0, "disagree": 0, "too_close_to_tell": 1}, "mean_difference": 0.295, "mean_absolute_difference_as_percent_of_the_mean_size": 29.1, "mean_absolute_difference_in_changes_between_members_as_percent_of_their_mean_size": null}, "RPBE against r²SCAN+rVV10": {"on_each_member's_sign": {"agree": 0, "disagree": 1, "too_close_to_tell": 1}, "on_each_pair's_order": {"agree": 0, "disagree": 0, "too_close_to_tell": 1}, "mean_difference": 1.04, "mean_absolute_difference_as_percent_of_the_mean_size": 103.0, "mean_absolute_difference_in_changes_between_members_as_percent_of_their_mean_size": null}}}, {"quantity": "the reaction energy, in eV", "methods_and_checks": ["Plane-wave PAW DFT on slabs in the DFT code, with no zero-point terms. A learned potential proposed the structures, r²SCAN+rVV10 converged them, and any other method is a single point on those. This sort of step missed our check against measurements. Against 3 measured activation energies of hydrides' and HCl's sticking on Si(001) and Ge(001), with zero-point terms added and the lowest of our mechanisms for each, r²SCAN+rVV10 was off by 0.33 eV on average (98% of their mean size), and too low in each. On the same structures the error was 0.26 eV (77%) in HSE06-D3(BJ), 0.21 eV (62%) in rev-vdW-DF2, 0.19 eV (57%) in RPBE. An apparent activation energy of sticking is only a rough measure of the saddle's energy from the gas. RPBE has no dispersion term, so can put a state that dispersion binds, as it does a large adsorbed molecule, far too high. The methods' agreement is therefore also counted without it."], "members": [{"member": "at a threefold atom at the trench's edge and the dimer atom that it bears (bare In and bare As)", "note": "In its lowest product a fragment is also bonded to a further atom of the surface, and other members may have missed such a form.", "r²SCAN+rVV10": -1.2, "HSE06-D3(BJ)": -1.43, "rev-vdW-DF2": -0.92, "RPBE": -0.21}, {"member": "at the two atoms of one dimer (bare As and bare As)", "note": "Its own record lists a doubt. ", "r²SCAN+rVV10": -1.37, "HSE06-D3(BJ)": -1.62, "rev-vdW-DF2": -1.09, "RPBE": -0.42}], "agreement": {"margin": 0.03, "all methods but RPBE": {"on_each_member's_sign": {"agree": 2, "disagree": 0}, "on_each_pair's_order": {"agree": 1, "disagree": 0}}, "all methods": {"on_each_member's_sign": {"agree": 2, "disagree": 0}, "on_each_pair's_order": {"agree": 1, "disagree": 0}}, "HSE06-D3(BJ) against r²SCAN+rVV10": {"on_each_member's_sign": {"agree": 2, "disagree": 0}, "on_each_pair's_order": {"agree": 1, "disagree": 0}, "mean_difference": -0.24, "mean_absolute_difference_as_percent_of_the_mean_size": 18.7, "mean_absolute_difference_in_changes_between_members_as_percent_of_their_mean_size": 11.8}, "rev-vdW-DF2 against r²SCAN+rVV10": {"on_each_member's_sign": {"agree": 2, "disagree": 0}, "on_each_pair's_order": {"agree": 1, "disagree": 0}, "mean_difference": 0.28, "mean_absolute_difference_as_percent_of_the_mean_size": 21.8, "mean_absolute_difference_in_changes_between_members_as_percent_of_their_mean_size": 0.0}, "RPBE against r²SCAN+rVV10": {"on_each_member's_sign": {"agree": 2, "disagree": 0}, "on_each_pair's_order": {"agree": 1, "disagree": 0}, "mean_difference": 0.97, "mean_absolute_difference_as_percent_of_the_mean_size": 75.5, "mean_absolute_difference_in_changes_between_members_as_percent_of_their_mean_size": 23.5}}}]}